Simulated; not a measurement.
{"formula": "GdRh2", "space_group": "Fd-3m", "property": "surface energy and work function", "of": {"face": "(1 1 1)", "terminations": ["half a plane of Gd, with Rh at 0.54 Å beneath it as cut", "half a plane of Gd, with 3 Rh at 1.63 Å beneath it as cut"]}, "method": {"name": "r²SCAN on a slab", "program": "dft", "known_error": "In our r²SCAN tests on four faces of Fe and Ni, work functions were 0.25 to 1.0 eV too low, and Fe's mean surface energy matched measurement; other magnets' are untested."}, "notes": ["The slab was started in the crystal's magnetic order, and no other was tried at the face.", "The surface stress is rough: in our test on one face of a metal, it went from 0.8 to 1.9 N/m with the mesh and the thickness.", "The moments are sizes, for each element's outermost atoms, however deep those lie. Each is within a sphere whose radius is about 0.4 of its atom's shortest bond, so a change in that bond at the face changes the value by that alone.", "The cut leaves half of one plane on each side, and a face that ends in a whole plane can have very different values.", "The cut breaks 36.7 Gd–Rh (3.12 Å), 12.2 Rh–Rh (2.66 Å) and 8.2 Gd–Gd (3.26 Å) bonds per nm², for the two new faces together.", "The slab's two sides differ, so its energy and stress are their means, and any pair of numbers is in the order of the terminations.", "The slab is bare and stoichiometric. A learned potential (PET-OMat, with Tb for Gd) chose its cut and starting positions, from which r²SCAN relaxed it, with its middle held. A reconstruction may have been missed, and no other thickness was tried.", "The remaining notes are on the crystal's structure and ground state.", "r²SCAN can choose the wrong magnetic order in a metal."], "structure": {"origin_choice": 2, "cell": {"a": 7.523}, "sites": [["Gd", "8a", 0.125, 0.125, 0.125], ["Rh", "16d", 0.5, 0.5, 0.5]], "relaxed_in": "r²SCAN", "starting_structure": "a calculated one from the Materials Project", "slab": {"atoms": 36, "thickness_A": 13.0, "surface_cell": {"a": 5.32, "b": 9.21, "gamma": 90.0}}}, "values": {"mean_surface_energy_J_per_m2": 1.87, "work_function_eV": [3.53, 3.0], "mean_tensile_surface_stress_averaged_over_directions_N_per_m": 2.1, "outer_atoms_move_out_from_slab_middle_A": [{"Gd": -0.28}, {"Gd": -0.24}], "moment_within_spheres_of_topmost_atoms_μB": [{"Gd": 7.14}, {"Gd": 7.12}], "their_moment_within_spheres_in_the_crystal_μB": [{"Gd": 7.13}, {"Gd": 7.13}]}, "ground_state": {"method": "r²SCAN", "program": "dft", "energy_above_hull_meV_per_atom": 0, "magnetic_order": "ferromagnetic"}, "notes_on_the_results": {"notes": ["Another cut of this face gives 1.9 J/m², as the mean of its two sides.", "Another cut of this face gives 1.87 J/m²."]}, "run_times": {"this_property": ["The learned potential PET-OMat, first guess at the structure, which DFT may not use (6 atoms): 8 s on 4 vCPUs (AMD EPYC).", "The learned potential PET-OMat, screening and relaxations of candidate slabs, 3 runs (at most 96 atoms): from 52 s (1 face) to 91 s (7 faces) on 16 vCPUs (AMD EPYC), summing to 3.4 min.", "r²SCAN relaxation in a fixed cell, 8 runs (spin-polarised, cell with vacuum): from 33 s (18 atoms, 49 k-points, 4 steps) to 4.1 min (60 atoms, 21 k-points, 5 steps) on 16 vCPUs (AMD EPYC), summing to 18 min.", "r²SCAN single point, 12 runs (spin-polarised): from 39 s (18 atoms, 121 k-points, cell with vacuum) to 5.7 min (60 atoms, 44 k-points, cell with vacuum) on 16 vCPUs (AMD EPYC), summing to 34 min.", "r²SCAN single point, 3 runs (6 atoms, spin-polarised): from 1.7 min (1,815 k-points) to 3.0 min (1,914 k-points) on 4 vCPUs (AMD EPYC), summing to 6.8 min.", "Together these used 15 vCPU-hours.", "These runs were for 8 cuts of its faces together."]}}